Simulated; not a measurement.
{"formula": "Na2In3GaBr6", "space_group": "C2/m", "property": "Bader charges", "method": {"name": "r²SCAN+rVV10, with Bader's analysis of the density", "program": "our DFT code", "known_error": "In our tests on over 100 crystals, our DFT code's and VASP's mean charges of an element differed by 0.01 e in the median, and by about 0.3 e at most, in perchlorates, where our DFT code's match a calculation with all the electrons."}, "notes": ["Sites are numbered by element in the order of the structure's list, and are given only where an element's atoms differ by 0.05 e or more.", "A Bader charge is not an oxidation state: in a salt it's usually smaller, and in an alloy it also counts how the atoms share the space.", "Our own script averages the atoms' charges, and gives any maximum of the density on a bond between two like atoms of a non-metal or metalloid to those atoms.", "The remaining notes are on the crystal's structure and ground state.", "The gap of a halide in r²SCAN+rVV10 is typically 25 to 35% too narrow, by our tests."], "values": {"mean_charges_e": {"Na": 0.87, "In": 0.71, "Ga": 0.66, "Br": -0.76}, "charges_of_unlike_sites_e": {"Br1": -0.76, "Br2": -0.79, "Br3": -0.72}, "mean_basin_volumes_Å3": {"Na": 9.7, "In": 30.9, "Ga": 24.1, "Br": 39.1}}, "structure": {"cell": {"a": 19.667, "b": 4.334, "c": 9.079, "beta": 106.58}, "sites": [["Na", "4i", 0.3299, 0, 0.1687], ["In", "2a", 0, 0, 0], ["In", "4i", 0.335, 0, 0.6792], ["Ga", "2c", 0, 0, 0.5], ["Br", "4i", 0.1696, 0, 0.6028], ["Br", "4i", 0.1745, 0, 0.0604], ["Br", "4i", 0.4845, 0, 0.2541]], "relaxed_in": "r²SCAN+rVV10", "starting_structure": "a calculated one from the Alexandria database"}, "ground_state": {"method": "r²SCAN+rVV10", "program": "our DFT code", "energy_above_hull_meV_per_atom": 82, "magnetic_order": "none"}, "run_times": {"this_property": ["Our DFT code, r²SCAN+rVV10 single point with Bader charges (12 atoms, 108 k-points): 22 s on 16 vCPUs (Intel Xeon)."]}}